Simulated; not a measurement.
{"formula": "RuCu3Zn4", "space_group": "P4/mmm", "property": "Bader charges", "method": {"name": "r²SCAN, with Bader's analysis of the density", "program": "our DFT code", "known_error": "In our tests on over 100 crystals, our DFT code's and VASP's mean charges of an element differed by 0.01 e in the median, and by about 0.3 e at most, in perchlorates, where our DFT code's match a calculation with all the electrons."}, "notes": ["Sites are numbered by element in the order of the structure's list, and are given only where an element's atoms differ by 0.05 e or more.", "A Bader charge is not an oxidation state: in a salt it's usually smaller, and in an alloy it also counts how the atoms share the space.", "Our own script averages the atoms' charges, and gives any maximum of the density on a bond between two like atoms of a non-metal or metalloid to those atoms.", "Electrons between the atoms, as in an electride, count as an atom's unless the density has a maximum there."], "structure": {"cell": {"a": 3.941, "c": 6.538}, "sites": [["Ru", "1a", 0, 0, 0], ["Cu", "1b", 0, 0, 0.5], ["Cu", "1c", 0.5, 0.5, 0], ["Cu", "1d", 0.5, 0.5, 0.5], ["Zn", "4i", 0, 0.5, 0.254]], "relaxed_in": "r²SCAN", "starting_structure": "a calculated one from the Alexandria database"}, "values": {"mean_charges_e": {"Ru": -0.5, "Cu": -0.12, "Zn": 0.21}, "charges_of_unlike_sites_e": {"Cu1": -0.11, "Cu2": -0.05, "Cu3": -0.19}, "mean_basin_volumes_Å3": {"Ru": 16.8, "Cu": 12.5, "Zn": 11.8}}, "ground_state": {"method": "r²SCAN", "program": "our DFT code", "energy_above_hull_meV_per_atom": 34, "magnetic_order": "none"}, "run_times": {"this_property": ["Our DFT code, r²SCAN single point with Bader charges (8 atoms, 810 k-points): 26 s on 4 vCPUs (AMD EPYC)."]}}